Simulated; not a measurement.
{"property": "segregation of a dopant, solute or vacancy to a planar fault", "host": "Rh", "host_structure": "fcc", "fault": "coherent twin boundary on (1 1 1)", "guest": "Bi on a site of Rh", "series": ["Guests on sites of Rh at the coherent twin boundary on (1 1 1) in fcc Rh"], "definition": "A segregation energy is that of the cell with the guest at a site, less that with it at the reference, 8.8 Å from the fault's middle. A negative one means that the fault binds the guest.", "method": "r²SCAN, with plane waves and PAW, in a fixed periodic cell of 192 sites, in which the faults lie 18 Å apart and the guest 9.3 Å from its images. The learned potential PET-MAD, which knows no charge, relaxed 15 starts, with the guest or its neighbours pushed off each site. r²SCAN relaxed every atom, from each ideal site, keeping each start's symmetry. The plane waves faded out smoothly about a cutoff of 450 eV, with Gaussian smearing of 0.2 eV, and energies are taken to zero width. It was relaxed on 4×4×1 k-points, and its energy is on 7×7×2. The DFT code's search for lower electronic states ran on each final structure, on the coarser mesh, and included magnetic ones. PBEsol and RPBE repeated the main sites as single points on r²SCAN's structures, at 360 and 360 eV. The structures were scaled by 0.995 for PBEsol and 1.014 for RPBE, which brings the pure host to that functional's own volume. There is no spin–orbit coupling, and no vibration or temperature. Neighbours are listed out to 3.28 Å, or to 1.22 times the nearest one's distance if that is more.", "known_errors": "No segregation energy has been checked directly. The changes that they imply in an intrinsic fault's energy missed their check against four measured alloys of Cu and Ag, with 5 to 10% of solute: all fell, as measured, but the median error was 75% (8 mJ/m²), and the three of Cu fell too far. Wider or longer cells, or denser k-meshes, moved the energies of ten substitutional solutes in nonmagnetic elemental metals by 0.005 eV (5%) on average, and at most by 0.02. Larger cells weren't tried in compounds. A search with three times the starts and no symmetry changed one of 13 cases drawn at random, none of them an interstitial, by over 0.01 eV. That was Ni in TiN, by 0.06, which can leave its site in several directions. A metal's expansion is an estimate, corrected by the finer mesh's stress and a guessed stiffness, and can differ by 0.05 Å from its relaxed structure's.", "segregation_energy_on_the_site_nearest_the_fault's_middle_eV": {"r2SCAN": -0.036, "PBEsol": -0.037, "RPBE": -0.034}, "agreement": "The methods agree on the sign. They span 0.003, or 8% of their mean size.", "lowest_site_near_the_fault": {"height_ang": -2.2, "segregation_energy_eV": {"r2SCAN": -0.047, "PBEsol": -0.042, "RPBE": -0.039}}, "sites": [{"height_ang": 0.0, "segregation_energy_eV": {"r2SCAN": -0.036, "PBEsol": -0.037, "RPBE": -0.034}, "r2SCAN": {"without_the_guest": {"stacking": "hexagonal", "neighbours_ang": "6 Rh at 2.688, 6 Rh at 2.693", "bader_charge_e": -0.01}, "neighbours_ang": "6 Rh at 2.750, 6 Rh at 2.768", "move_off_the_site_ang": 0.0, "bader_charge_e": 0.67, "segregation_on_the_coarser_mesh_eV": -0.036}}, {"height_ang": -2.2, "segregation_energy_eV": {"r2SCAN": -0.047, "PBEsol": -0.042, "RPBE": -0.039}, "r2SCAN": {"without_the_guest": {"stacking": "cubic", "neighbours_ang": "3 Rh at 2.682, 6 Rh at 2.688, 3 Rh at 2.693", "bader_charge_e": 0.01}, "neighbours_ang": "6 Rh at 2.746, 3 Rh at 2.766, 3 Rh at 2.774", "move_off_the_site_ang": 0.01, "bader_charge_e": 0.69, "segregation_on_the_coarser_mesh_eV": -0.07}}, {"height_ang": -4.39, "segregation_energy_eV": {"r2SCAN": 0.036}, "r2SCAN": {"without_the_guest": {"stacking": "cubic", "neighbours_ang": "3 Rh at 2.682, 9 Rh at 2.688", "bader_charge_e": 0.0}, "neighbours_ang": "6 Rh at 2.747, 6 Rh at 2.767", "move_off_the_site_ang": 0.01, "bader_charge_e": 0.68, "segregation_on_the_coarser_mesh_eV": 0.028}}, {"height_ang": -6.58, "segregation_energy_eV": {"r2SCAN": 0.001}, "r2SCAN": {"without_the_guest": {"stacking": "cubic", "neighbours_ang": "12 Rh at 2.688", "bader_charge_e": 0.0}, "neighbours_ang": "6 Rh at 2.747, 6 Rh at 2.771", "move_off_the_site_ang": 0.0, "bader_charge_e": 0.68, "segregation_on_the_coarser_mesh_eV": 0.003}}, {"height_ang": -8.78, "role": "the reference", "stands_at_eV": 0.0, "r2SCAN": {"without_the_guest": {"stacking": "cubic", "neighbours_ang": "12 Rh at 2.688", "bader_charge_e": 0.0}, "neighbours_ang": "6 Rh at 2.747, 6 Rh at 2.770", "move_off_the_site_ang": 0.0, "bader_charge_e": 0.68}}], "change_in_the_fault's_energy_for_each_percent_of_those_sites_mJ_per_m2": {"about": "It's an estimate for dilute guests spread at random, with no segregation. One part sums the energies on the 5 atomic planes of Rh nearest the fault, and is uncertain by about 0.6, from the reference alone. The other is from the fault's own stress, as each per cent changes the lattice by +0.216%, taken as alike along all axes.", "r2SCAN": -3.1, "its_parts": {"from_the_sites": -1.5, "from_the_lattice": -1.5}}, "relaxation_volume_at_the_reference_from_the_cell's_pressure_r2SCAN_ang3": 8.9, "clean_fault_r2SCAN": {"energy_mJ_per_m2": 118, "expansion_along_the_normal_ang": 0.0, "volume_for_each_site_ang3": 13.73}, "perfect_crystal_r2SCAN": {"space_group": "Fm-3m (225)", "unstrained_cell_to_which_the_indices_refer": {"a_ang": 3.801, "b_ang": 3.801, "c_ang": 3.801, "alpha": 90.0, "beta": 90.0, "gamma": 90.0}, "bulk_modulus_at_fixed_shape_and_sites_GPa": 281}, "structures_r2SCAN": {"about": "The atoms are those nearest the guest, in Å from it, with z along the fault's normal.", "cell_ang": [[8.063, -4.655, 0.0], [0.0, 9.311, 0.0], [0.0, 0.0, 35.118]], "at_a_height_of_0.0_ang": ["Bi 0.000 0.000 0.000", "Rh 1.369 2.385 0.000", "Rh 2.750 -0.007 0.000", "Rh -1.381 -2.378 0.000", "Rh 1.381 -2.378 0.000", "Rh -2.750 -0.007 0.000", "Rh -1.369 2.385 0.000", "Rh -1.377 0.795 -2.266", "Rh -1.377 0.795 2.266", "Rh 0.000 -1.590 -2.266", "Rh 0.000 -1.590 2.266", "Rh 1.377 0.795 -2.266", "Rh 1.377 0.795 2.266", "Rh -2.688 -1.552 -2.216", "Rh -2.688 -1.552 2.216", "Rh 2.688 -1.552 -2.216", "Rh 2.688 -1.552 2.216", "Rh 0.000 3.104 -2.216", "Rh 0.000 3.104 2.216", "Rh 4.025 2.324 0.000", "Rh 0.000 -4.648 0.000", "Rh -4.025 2.324 0.000", "Rh -2.695 3.108 -2.221", "Rh -2.695 3.108 2.221", "Rh 1.344 -3.888 -2.221", "Rh 1.344 -3.888 2.221", "Rh -1.346 -0.777 -4.414", "Rh -1.346 -0.777 4.414", "Rh 0.000 1.554 -4.414", "Rh 0.000 1.554 4.414"], "at_the_reference": ["Bi 0.000 0.000 0.000", "Rh 1.374 2.379 0.000", "Rh 2.747 0.000 0.000", "Rh -1.374 -2.379 0.000", "Rh 1.374 -2.379 0.000", "Rh -2.747 0.000 0.000", "Rh -1.374 2.379 0.000", "Rh 1.378 0.795 -2.267", "Rh -1.378 -0.795 2.267", "Rh 1.378 -0.795 2.267", "Rh 0.000 -1.591 -2.267", "Rh 0.000 1.591 2.267", "Rh -1.378 0.795 -2.267", "Rh 2.685 1.550 2.206", "Rh -2.685 -1.550 -2.206", "Rh 0.000 -3.100 2.206", "Rh 2.685 -1.550 -2.206", "Rh -2.685 1.550 2.206", "Rh 0.000 3.100 -2.206", "Rh 4.032 2.328 0.000", "Rh 0.000 4.655 0.000", "Rh 4.032 -2.328 0.000", "Rh 2.697 -3.108 2.211", "Rh 1.343 -3.890 -2.211", "Rh -1.343 3.890 2.211", "Rh -2.697 3.108 -2.211", "Rh 1.345 0.777 4.420", "Rh -1.345 -0.777 -4.420", "Rh 0.000 -1.553 4.420", "Rh 1.345 -0.777 -4.420"]}, "run_times": ["r²SCAN relaxation of the perfect crystal, in the DFT code (1 atoms): 13 s on 8 vCPUs (AMD EPYC).", "r²SCAN relaxation of a fault, with single points of it and of the perfect crystal, in the DFT code (16 atoms): 461 s on 16 vCPUs (AMD EPYC).", "a search of a guest's sites and forms on the learned potential PET-MAD (192 atoms): 71 s on 16 vCPUs (AMD EPYC).", "r²SCAN runs of the wide cell without a guest, in the DFT code, 2 runs (192 atoms): 271 to 958 s each on 16 vCPUs (AMD EPYC, Intel Xeon).", "r²SCAN relaxation and single point of a guest at one site, in the DFT code, 5 runs (192 atoms): 3,318 to 6,367 s each on 32 vCPUs (AMD EPYC 9755, Intel Xeon).", "PBEsol search for the perfect crystal's volume, in the DFT code (1 atoms): 7 s on 8 vCPUs (AMD EPYC).", "PBEsol single points on r²SCAN's structures, in the DFT code, 3 runs (192 atoms): 663 to 1,679 s each on 16 vCPUs (AMD EPYC, Intel Xeon).", "RPBE search for the perfect crystal's volume, in the DFT code (1 atoms): 8 s on 8 vCPUs (AMD EPYC).", "RPBE single points on r²SCAN's structures, in the DFT code, 3 runs (192 atoms): 676 to 1,983 s each on 16 vCPUs (AMD EPYC)."]}